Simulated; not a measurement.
{"material": "P4/mmm MnIr(112) on Fd-3m SrPd₂(110)", "family": "joints between two conductors", "design": {"substrate": "SrPd2", "film": "MnIr", "fit": 1}, "method": "One abrupt interface between two stoichiometric slabs in vacuum, at 0 K, with the film strained to the substrate. Indices are on the axes of each space group's standard setting. Each crystal was relaxed beforehand in r²SCAN+rVV10 in VASP. The learned potential PET-MAD ranked its faces and endings, and with D3 chose the arrangement, and but for magnetic metals and some other magnets set the film's thinning and inner displacements and each slab's far face, which DFT holds as they are. r²SCAN+rVV10 in our DFT code (PAW, 480 eV, dipole correction) relaxed up to 6 Å on each side of the interface, and the same atoms of each slab alone, for up to three pairs of endings. The values are those of the pair with the highest work of separation less the cost of its two cuts, which is the potential's less what the bare slabs gain in DFT.", "check_against_measurements": {"summary": "The works were compared with published values for 30 pairs. The 6 pairs of solid elements, whose values rest on estimated surface energies, were 0.27 J/m² off (root mean square), but the 24 of a metal on a carbide, nitride or boride, mostly measured as liquid drops and then raised by 28% (the median by which the solid metals' calculated surface energies exceed their liquids' measured surface tensions), were 1.3 J/m² too high on average, and their differences hardly beat predicting none (1.15 against 1.26 J/m²). The work functions of 41 faces, nearly all of elements, were 0.31 eV off, and 0.11 eV too low on average. Works between other compounds, and the distance, are unchecked. About a fifth of the library was added after this comparison: most of its magnets, ordered alloys and semimetals, every crystal of over 24 atoms, and those with Pr, Nd or a noble gas.", "properties": {"work of separation": {"bar": "missed, with an error in a change of 1.18 J/m², against a bar of 0.45 and 1.44 for predicting no change", "least_change_taken_as_resolved": "1.45 J/m²"}, "contact potential": {"bar": "missed, with an error in a change of 0.41 eV, against a bar of 0.30 and 0.82 for predicting no change", "least_change_taken_as_resolved": "0.45 eV"}}}, "warnings": ["r²SCAN often makes a magnetic metal's moments too large, as it may MnIr's.", "Nothing tests how far the two crystals would react in time, or whether this interface could be grown. Other faces, endings or oxygen contents can give very different values."], "substrate": {"formula": "SrPd2", "space_group": "Fd-3m", "lattice_lengths_A": [7.834, 7.834, 7.834], "face": "(110)", "cells_in_the_ending": 1, "outer_planes_before_relaxing": "Pd₂, Sr₂Pd₂ at 1.4 Å, Pd₂ at 2.8 Å", "on_the_relaxed_bare_face": "each element's outermost atom lies at a depth of 0.0 Å for Pd and 0.9 Å for Sr", "bare_work_function_eV": 3.83}, "film": {"formula": "MnIr", "space_group": "P4/mmm", "lattice_lengths_A": [2.728, 2.728, 3.598], "face": "(112)", "cells_in_the_ending": 1, "outer_planes_before_relaxing": "MnIr, MnIr at 1.3 Å, MnIr at 2.6 Å", "on_the_relaxed_bare_face": "each element's outermost atom lies at a depth of 0.0 Å for Mn and 0.2 Å for Ir", "note": "The lattice lengths are the unstrained crystal's, and the bare levels the strained film's.", "bare_work_function_eV": 4.3}, "fit": "2 cells of MnIr(112) on 1 of SrPd₂(110), with [11-1] along [1-10], in 43.4 Å² and 66 atoms; the film is strained by +5.0% and +1.5% in the plane and −3.6% along its normal", "values": {"work_of_separation_J_per_m2": 3.48, "shortest_distance_across_A": 2.62, "contact_potential_eV": 0.47}, "standard_errors": {}, "definitions": {"work_of_separation_J_per_m2": "The energy to part the interface into two relaxed slabs, with the film still strained.", "shortest_distance_across_A": "The shortest distance between an atom of the substrate and one of the film.", "contact_potential_eV": "The film's work function less the substrate's, on the bare faces that join."}, "search": ["the learned potential PET-MAD, with D3's dispersion, relaxed 30 placings of 3 pairs of endings, and has a work of separation of 3.94 J/m² for this one", "SrPd₂ ends, before relaxing and in one cell of its face, in Pd₂, Sr₂Pd₂ at 1.4 Å, Pd₂ at 2.8 Å", "MnIr ends, before relaxing and in one cell of its face, in MnIr, MnIr at 1.3 Å, MnIr at 2.6 Å", "MnIr's (112) is (101) on the fcc-like axes that are often used for it", "the potential has no spin, and was given V in place of Mn", "in the search, magnetic MnIr kept its bulk's structure throughout"], "other_endings": ["in the same DFT with SrPd₂ ending in Pd, Sr₂Pd₂ at 1.4 Å, Pd₂ at 2.8 Å (the cut goes through a plane of Pd₂, and leaves it partly filled, with Pd), which ranks 0.71 J/m² behind: contact potential +0.79 eV and work of separation 2.74 J/m², with a bare work function of 3.50 eV for SrPd₂ and Mn–Pd nearest across (its joined cell's furthest atom, of Sr, moved 0.39 Å)", "in the same DFT with SrPd₂ ending in Sr₂Pd₂, Pd₂ at 1.4 Å, Sr₂Pd₂ at 2.8 Å, which ranks 1.02 J/m² behind: contact potential +1.46 eV and work of separation 2.46 J/m², with a bare work function of 2.84 eV for SrPd₂ and Ir–Sr nearest across (its joined cell's furthest atom, of Sr, moved 0.38 Å)"], "bonding": "shortest distance across 2.62 Å (Mn–Pd, the film's atom first); contacts within 1.17 times their covalent radii and 0.7 Å of both atoms' shortest: Mn–Pd 13.8 per nm² at 2.62–2.78 Å, Ir–Pd 13.8 per nm² at 2.66–2.80 Å, Ir–Sr 6.9 per nm² at 3.14–3.82 Å, Mn–Sr 6.9 per nm² at 3.18–3.86 Å", "magnetism": ["bulk MnIr is antiferromagnetic, with 3.4 µB on Mn, which came lowest from 6 collinear starts in VASP's r²SCAN before it was relaxed, by 252 meV for each magnetic atom; longer and non-collinear orders weren't tried, and the real crystal's may differ", "in our DFT code's spheres, which differ from VASP's, its magnetic atoms nearest the interface have 3.8 to 4.0 µB on Mn, against 4.0 µB on Mn at the bare face; inside the slab they have 3.4 µB on Mn", "MnIr's cells are counted as magnetic ones, and its slab's moments needn't cancel", "with spins started as in the bulk, the joined cell has 8.7 µB, and its parts 7.6"], "moments_of_the_structures_atoms_bohr_magnetons": [0.01, 0.01, 0.01, 0.01, 0.01, 0.01, 0.0, 0.0, 0.01, 0.01, 0.0, 0.01, 0.0, 0.0, 0.0, 0.0, 0.01, 0.0, 0.0, 0.0, 0.01, 0.01, 0.02, 0.01, 0.0, 0.01, 0.05, 0.01, 0.04, 0.05, 3.99, 0.04, -3.64, 0.06, 3.43, -0.03, -3.46, -0.02, 3.41, -0.0, -3.53, -0.01, 3.48, -0.05, -3.75, 0.02, 3.95, 0.03, 3.99, 0.04, -3.64, 0.05, 3.43, -0.03, -3.46, -0.02, 3.43, -0.0, -3.54, -0.03, 3.53, 0.03, -3.58, 0.04, 3.78, 0.04], "structure": {"cell_A": [[5.539, 0.0, 0.0], [0.0, 7.834, 0.0], [0.0, 0.0, 38.4]], "symbols": "Sr Sr Pd Pd Pd Pd Sr Sr Pd Pd Pd Pd Sr Sr Pd Pd Pd Pd Sr Sr Pd Pd Pd Pd Sr Sr Pd Pd Pd Pd Mn Ir Mn Ir Mn Ir Mn Ir Mn Ir Mn Ir Mn Ir Mn Ir Mn Ir Mn Ir Mn Ir Mn Ir Mn Ir Mn Ir Mn Ir Mn Ir Mn Ir Mn Ir", "substrate_atoms": 30, "positions_from_the_learned_potential_A": [[0.0, 2.27, 7.2], [2.78, 7.55, 7.22], [4.16, 4.9, 7.61], [1.39, 4.9, 7.61], [2.78, 2.82, 8.62], [0.0, 6.98, 8.63], [2.77, 5.88, 10.18], [0.0, 3.91, 10.18], [1.39, 0.98, 10.05], [4.16, 0.98, 10.05], [0.0, 6.89, 11.48], [2.77, 2.9, 11.48], [5.54, 1.96, 12.86], [2.77, 0.0, 12.86], [4.15, 4.9, 12.86], [1.38, 4.9, 12.86], [2.77, 2.94, 14.24], [0.0, 6.85, 14.24], [2.76, 5.88, 15.59], [0.0, 3.9, 15.6], [1.39, 0.98, 15.63], [4.15, 0.98, 15.63], [5.51, 6.85, 16.97], [2.81, 2.94, 16.97], [0.1, 2.16, 18.46], [2.7, 7.61, 18.44], [4.15, 4.88, 18.41], [1.39, 4.89, 18.36], [2.9, 2.87, 19.71], [5.42, 6.91, 19.66], [3.42, 4.87, 31.2], [0.65, 4.87, 31.2], [4.9, 6.83, 29.93], [2.13, 6.83, 29.93], [0.84, 4.87, 28.67], [3.61, 4.87, 28.67], [2.32, 6.83, 27.4], [5.09, 6.83, 27.4], [3.81, 4.87, 26.13], [1.04, 4.87, 26.13], [5.29, 6.83, 24.86], [2.52, 6.83, 24.86], [1.23, 4.87, 23.59], [4.0, 4.87, 23.59], [2.71, 6.83, 22.32], [5.48, 6.83, 22.32], [4.19, 4.87, 21.05], [1.42, 4.87, 21.05], [3.42, 0.96, 31.2], [0.65, 0.96, 31.2], [4.9, 2.92, 29.93], [2.13, 2.92, 29.93], [0.84, 0.96, 28.67], [3.61, 0.96, 28.67], [2.32, 2.92, 27.4], [5.09, 2.92, 27.4], [3.81, 0.96, 26.13], [1.04, 0.96, 26.13], [5.29, 2.92, 24.86], [2.52, 2.92, 24.86], [1.23, 0.96, 23.59], [4.0, 0.96, 23.59], [2.71, 2.92, 22.32], [5.48, 2.92, 22.32], [4.19, 0.96, 21.05], [1.42, 0.96, 21.05]], "relaxed_positions_A": [[0.0, 2.27, 7.2], [2.78, 7.55, 7.22], [4.16, 4.9, 7.61], [1.39, 4.9, 7.61], [2.78, 2.82, 8.62], [0.0, 6.98, 8.63], [2.77, 5.88, 10.18], [0.0, 3.91, 10.18], [1.39, 0.98, 10.05], [4.16, 0.98, 10.05], [0.0, 6.89, 11.48], [2.77, 2.9, 11.48], [5.54, 1.96, 12.86], [2.77, 0.0, 12.86], [4.15, 4.9, 12.86], [1.38, 4.9, 12.86], [2.77, 2.94, 14.24], [0.0, 6.85, 14.24], [2.77, 5.89, 15.61], [0.0, 3.9, 15.62], [1.39, 0.98, 15.63], [4.16, 0.98, 15.64], [5.55, 6.86, 16.96], [2.77, 2.92, 16.98], [0.05, 2.17, 18.56], [2.76, 7.65, 18.51], [4.16, 4.9, 18.33], [1.41, 4.89, 18.37], [2.81, 2.89, 19.71], [5.55, 6.88, 19.66], [3.38, 4.87, 31.32], [0.61, 4.87, 31.32], [4.86, 6.83, 30.05], [2.09, 6.83, 30.05], [0.8, 4.87, 28.78], [3.57, 4.87, 28.78], [2.28, 6.83, 27.51], [5.05, 6.83, 27.51], [3.77, 4.87, 26.25], [1.0, 4.87, 26.25], [5.24, 6.82, 24.92], [2.49, 6.82, 24.92], [1.21, 4.88, 23.62], [3.98, 4.87, 23.63], [2.7, 6.8, 22.27], [5.48, 6.81, 22.32], [4.17, 4.87, 20.97], [1.35, 4.87, 21.05], [3.38, 0.96, 31.32], [0.61, 0.96, 31.32], [4.86, 2.92, 30.05], [2.09, 2.92, 30.05], [0.8, 0.96, 28.78], [3.57, 0.96, 28.78], [2.28, 2.92, 27.51], [5.05, 2.92, 27.51], [3.77, 0.96, 26.25], [1.0, 0.96, 26.25], [5.25, 2.92, 24.89], [2.48, 2.92, 24.93], [1.18, 0.95, 23.66], [3.96, 0.96, 23.66], [2.71, 2.93, 22.33], [5.49, 2.93, 22.3], [4.18, 0.96, 21.14], [1.38, 0.95, 21.13]], "largest_force_eV_per_A": 0.049}, "run_times": ["structure search with the learned potential PET-MAD and D3 (66 atoms): 149 s on 16 vCPUs (AMD EPYC).", "r²SCAN+rVV10 relaxation of a slab in our DFT code, 7 runs (30 to 66 atoms): 36 to 2,084 s each on 16 vCPUs (AMD EPYC, Intel Xeon).", "r²SCAN+rVV10 single point of a slab in our DFT code, 7 runs (30 to 66 atoms): 31 to 475 s each on 16 vCPUs (AMD EPYC, Intel Xeon)."]}